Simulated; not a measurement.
{"material": "amorphous SiO₂/largely crystalline HfO₂ with an oxide layer of 50% La and 50% U", "family": "dipole layers between amorphous silica and largely crystalline hafnia", "design": {"dopant": "U", "codopant": "La", "share": 50}, "added_cations_1e14_per_cm2": {"La": 3.63, "U": 3.63}, "method": "Learned potentials made this structure. NEP89 quenched the two films, and PET-MAD relaxed them, and then, with every mass set to 25 u, melted the middle of the stack at 5000 K, held it at 3200 K for 4.5 ps, cooled it to 1400 K in 9 ps and then to 100 K, and relaxed it. r²SCAN at 500 eV (PAW, Γ point, dipole correction) then relaxed it for up to 12 steps, towards 0.12 eV/Å. Atoms tagged 0 stayed where the potentials put them, and those tagged 2 moved as one body. The undoped stacks' and crystalline oxides' values were calculated beforehand in the DFT code, with the same PAW files. A threshold shift is the vacuum step of a blank, which is the same stack with a layer of HfO₂, less this stack's.", "check_against_measurements": "This method missed its check: for six elements, differences between mean shifts were 0.32 V off, where 0.25 was allowed and predicting no change gives 0.44. That supports a large change's direction, and not its size. The other quantities are unchecked. No measured shift was compared for U.", "limits": "There is no silicon channel, gate metal or fixed charge, and the layer was put at the interface by hand. The potentials have no explicit long-range electrostatics. PET-MAD's energies favour large dipoles more than r²SCAN's do, so it probably exaggerates differences between layers. The slab's free faces can set its gap. The melt's height is fixed by an assumed volume for each oxide, which the added thickness mostly repeats.", "note": "This is one small glass. Its step scatters from glass to glass by 0.6 to 1.2 V, depending on the layer, so only the mean of many is a prediction. A state's shares are as the DFT code divides it among the atoms, and another division would give other shares.", "zero_of_the_shifts": "The blank only adds HfO₂ to HfO₂, which should shift nothing, yet its vacuum step lies 0.26 ± 0.05 V from that of the stack with no layer, for an unknown cause. So the zero of these shifts is unsure by about that much, and those from the blank were mostly more negative than the measured ones.", "threshold_shift_of_all_cells_V": {"mean": -0.339, "standard_error": 0.064, "cells": 125, "mean_from_the_stack_with_no_layer": -0.081}, "r2SCAN": {"vacuum_step_hafnia_less_silica_eV": -1.462, "slab_gap_eV": 1.662, "highest_filled_state_shares": {"O": 0.93, "Si": 0.01, "Hf": 0.02, "U": 0.02, "La": 0.01}, "lowest_empty_state_shares": {"O": 0.08, "Si": 0.0, "Hf": 0.0, "U": 0.92, "La": 0.0}, "threshold_shift_V": -0.923, "largest_force_left_eV_per_angstrom": 0.273, "dopants": {"La": {"effective_coordination_number": 5.11, "oxygen_bond_angstrom": 2.433, "share_of_its_oxygens_on_Si": 0.24, "share_of_its_oxygens_on_Hf": 0.67}, "U": {"effective_coordination_number": 4.58, "oxygen_bond_angstrom": 2.037, "share_of_its_oxygens_on_Si": 0.1, "share_of_its_oxygens_on_Hf": 0.75}}, "Si_O_Si_bridges": 43, "oxygens_on_one_Si": 10, "O_O_bonds": 0}, "structure_from_the_learned_potentials": {"cell_angstrom": [10.5, 10.5, 30.0], "elements": "O Si Si Si O O O Si O O O Si Si O Si O Si Si Si O Si O O Si O O O Si Si O O O O O Si O O Si O O Si O O O O Si O O Si O O O O Si O Si O O O Si Si O O Si O O O O O O O O Hf O O Hf O O O O Hf O O Hf Hf O Hf O O O Hf O Hf O O O O O Hf O Hf O O O Hf O O Hf O O Hf Hf O O Hf O O O O Hf Hf O O O O Hf O Hf O O Hf O O O Hf O O O Hf O Hf O O Hf O O U O O O O O O O La La U U O O O O O O O La O La U O", "tags": "11100011111001000110111001011001110001011000001100101011000001110010000121212211121221122211111221212111221211112122221122111122221211222222112111111111111111111111111111", "positions_angstrom": [[4.778, 6.131, 15.245], [2.414, 2.029, 13.758], [6.547, 7.172, 9.157], [1.159, 3.825, 5.948], [6.919, 7.622, 5.964], [6.469, 1.469, 6.185], [0.036, 4.072, 9.851], [0.171, 4.71, 11.353], [7.98, 5.779, 12.833], [8.312, 8.092, 11.479], [3.69, 9.156, 11.274], [8.874, 3.632, 6.274], [10.361, 4.846, 8.449], [5.225, 3.266, 11.93], [3.841, 4.795, 5.752], [1.033, 4.197, 7.535], [7.846, 0.888, 6.863], [8.142, 0.933, 10.022], [3.322, 10.252, 10.157], [4.77, 3.497, 5.353], [8.336, 6.507, 11.391], [9.764, 0.764, 10.084], [8.948, 2.185, 14.244], [8.081, 8.376, 6.848], [1.217, 0.791, 8.185], [2.242, 0.46, 13.805], [1.856, 8.238, 7.366], [4.868, 8.085, 11.585], [0.482, 10.487, 9.369], [8.982, 2.022, 6.567], [10.392, 9.069, 8.818], [3.435, 2.835, 14.756], [5.571, 7.967, 10.126], [1.827, 9.065, 16.586], [2.26, 1.358, 7.082], [3.602, 4.779, 7.351], [3.718, 9.927, 8.576], [8.93, 6.121, 14.257], [2.317, 4.683, 5.16], [9.937, 9.933, 15.341], [3.968, 2.642, 11.113], [7.567, 8.204, 8.407], [1.594, 2.268, 5.934], [10.159, 4.002, 5.322], [4.715, 6.122, 5.43], [6.066, 3.047, 6.236], [2.556, 7.22, 14.814], [7.743, 2.322, 10.823], [0.318, 7.854, 7.841], [0.245, 6.421, 8.615], [1.701, 10.296, 10.415], [8.157, 9.908, 6.307], [1.548, 5.05, 12.036], [4.162, 3.597, 8.294], [9.796, 3.633, 12.292], [7.448, 9.299, 12.106], [7.372, 3.883, 5.712], [3.384, 2.216, 7.895], [7.768, 0.681, 8.448], [3.17, 9.232, 7.199], [5.41, 7.195, 6.44], [3.869, 3.731, 9.878], [7.364, 6.096, 10.115], [10.056, 3.326, 13.89], [5.585, 6.609, 7.955], [2.811, 0.039, 6.306], [4.08, 1.152, 10.498], [9.612, 7.793, 6.721], [8.996, 4.578, 7.596], [4.389, 8.449, 6.508], [5.712, 3.369, 7.808], [6.542, 1.192, 16.128], [4.245, 0.011, 24.412], [1.744, 5.258, 21.191], [5.717, 0.012, 23.027], [1.294, 10.364, 20.598], [2.952, 8.768, 24.784], [8.238, 7.01, 22.832], [4.263, 1.516, 17.59], [7.401, 7.16, 19.119], [8.11, 0.388, 14.989], [8.241, 3.511, 22.834], [1.825, 8.503, 21.193], [4.245, 3.511, 24.414], [6.829, 5.264, 23.318], [4.818, 7.505, 20.224], [3.135, 3.113, 16.789], [5.712, 7.012, 23.024], [0.146, 1.761, 24.835], [0.146, 8.762, 24.837], [4.992, 0.229, 20.718], [6.709, 9.238, 21.216], [7.984, 3.45, 20.668], [7.111, 5.315, 21.189], [4.119, 5.03, 20.302], [2.992, 0.012, 22.826], [5.393, 8.76, 24.84], [3.251, 10.227, 19.694], [9.497, 3.511, 24.415], [7.559, 9.24, 16.465], [1.579, 5.266, 23.313], [6.888, 1.593, 21.256], [6.695, 1.312, 13.47], [4.307, 2.032, 20.757], [1.582, 1.763, 23.311], [0.461, 7.015, 23.022], [5.056, 3.815, 16.912], [6.832, 1.761, 23.32], [4.445, 8.931, 17.277], [1.506, 1.803, 21.168], [6.333, 5.254, 16.083], [2.812, 10.472, 17.643], [5.717, 3.512, 23.027], [2.213, 3.345, 18.757], [1.581, 8.764, 23.31], [0.466, 0.013, 23.021], [0.144, 5.263, 24.837], [5.39, 5.263, 24.84], [9.392, 4.518, 19.8], [2.89, 3.441, 20.637], [9.495, 7.012, 24.414], [8.243, 0.005, 22.834], [6.528, 3.982, 14.299], [9.989, 7.267, 14.014], [8.263, 9.492, 18.885], [8.187, 0.002, 20.64], [2.99, 3.514, 22.83], [9.5, 0.009, 24.413], [8.204, 5.264, 24.788], [8.206, 1.764, 24.789], [6.456, 8.726, 18.029], [2.95, 5.268, 24.784], [5.558, 6.443, 17.651], [9.004, 1.808, 19.859], [6.831, 8.762, 23.317], [2.986, 7.021, 22.828], [0.465, 3.514, 23.022], [2.954, 1.765, 24.783], [4.242, 7.014, 24.412], [5.394, 1.761, 24.84], [2.966, 6.855, 20.604], [8.274, 9.808, 13.371], [8.204, 8.761, 24.79], [5.841, 5.893, 19.662], [0.89, 0.16, 18.681], [9.148, 0.892, 17.138], [9.775, 9.535, 17.393], [1.824, 1.582, 16.786], [4.32, 6.728, 12.174], [2.631, 7.004, 18.576], [10.146, 7.817, 18.01], [7.608, 3.596, 16.983], [1.032, 2.833, 14.164], [6.049, 0.123, 19.022], [1.113, 8.938, 14.093], [10.489, 2.653, 18.299], [6.32, 2.276, 17.699], [3.313, 7.036, 16.678], [6.441, 3.637, 19.318], [2.789, 2.614, 12.235], [2.583, 5.117, 16.516], [7.852, 6.331, 15.436], [9.696, 4.699, 14.649], [7.337, 10.342, 10.878], [5.979, 8.793, 12.55], [3.311, 5.249, 13.461], [9.938, 9.542, 20.807], [9.217, 6.898, 20.365], [7.144, 3.019, 12.748], [9.848, 6.088, 11.143]]}, "structure_after_r2SCAN": {"cell_angstrom": [10.5, 10.5, 30.0], "elements": "O Si Si Si O O O Si O O O Si Si O Si O Si Si Si O Si O O Si O O O Si Si O O O O O Si O O Si O O Si O O O O Si O O Si O O O O Si O Si O O O Si Si O O Si O O O O O O O O Hf O O Hf O O O O Hf O O Hf Hf O Hf O O O Hf O Hf O O O O O Hf O Hf O O O Hf O O Hf O O Hf Hf O O Hf O O O O Hf Hf O O O O Hf O Hf O O Hf O O O Hf O O O Hf O Hf O O Hf O O U O O O O O O O La La U U O O O O O O O La O La U O", "tags": "11100011111001000110111001011001110001011000001100101011000001110010000121212211121221122211111221212111221211112122221122111122221211222222112111111111111111111111111111", "positions_angstrom": [[4.896, 6.699, 14.806], [2.464, 2.196, 13.711], [6.515, 7.213, 9.146], [1.159, 3.825, 5.948], [6.919, 7.622, 5.964], [6.469, 1.469, 6.185], [0.055, 4.04, 9.826], [0.153, 4.768, 11.276], [8.049, 5.902, 12.809], [8.349, 8.161, 11.373], [3.695, 9.195, 11.311], [8.874, 3.632, 6.274], [10.361, 4.846, 8.449], [5.25, 3.207, 11.907], [3.841, 4.795, 5.752], [1.033, 4.197, 7.535], [7.846, 0.888, 6.863], [8.137, 0.956, 10.004], [3.323, 10.259, 10.151], [4.77, 3.497, 5.353], [8.325, 6.572, 11.33], [9.76, 0.748, 10.11], [8.931, 2.313, 14.143], [8.081, 8.376, 6.848], [1.217, 0.791, 8.185], [2.382, 0.619, 13.802], [1.856, 8.238, 7.366], [4.904, 8.126, 11.537], [0.473, 10.487, 9.361], [8.982, 2.022, 6.567], [10.392, 9.069, 8.818], [3.477, 3.147, 14.585], [5.573, 8.109, 10.062], [1.902, 9.351, 16.538], [2.26, 1.358, 7.082], [3.602, 4.779, 7.351], [3.718, 9.927, 8.576], [9.077, 6.239, 14.155], [2.317, 4.683, 5.16], [10.034, 9.922, 15.131], [3.959, 2.665, 11.084], [7.567, 8.204, 8.407], [1.594, 2.268, 5.934], [10.159, 4.002, 5.322], [4.715, 6.122, 5.43], [6.066, 3.047, 6.236], [2.586, 7.704, 14.528], [7.757, 2.363, 10.778], [0.318, 7.854, 7.841], [0.245, 6.421, 8.615], [1.688, 10.275, 10.43], [8.157, 9.908, 6.307], [1.506, 5.164, 11.966], [4.162, 3.597, 8.294], [9.777, 3.725, 12.234], [7.473, 9.346, 12.033], [7.372, 3.883, 5.712], [3.384, 2.216, 7.895], [7.768, 0.681, 8.448], [3.17, 9.232, 7.199], [5.41, 7.195, 6.44], [3.882, 3.758, 9.871], [7.271, 6.135, 10.144], [10.073, 3.422, 13.811], [5.585, 6.609, 7.955], [2.811, 0.039, 6.306], [4.051, 1.169, 10.483], [9.612, 7.793, 6.721], [8.996, 4.578, 7.596], [4.389, 8.449, 6.508], [5.712, 3.369, 7.808], [6.67, 1.435, 15.971], [4.367, 0.405, 24.099], [1.831, 5.68, 20.877], [5.839, 0.406, 22.714], [1.426, 10.772, 20.324], [3.074, 9.163, 24.471], [8.359, 7.405, 22.52], [4.449, 1.977, 17.462], [7.516, 7.455, 18.792], [8.169, 0.431, 14.893], [8.362, 3.906, 22.521], [1.946, 8.893, 20.877], [4.367, 3.906, 24.102], [6.951, 5.659, 23.005], [4.946, 7.89, 19.862], [3.321, 3.547, 16.629], [5.834, 7.407, 22.712], [0.268, 2.155, 24.522], [0.267, 9.157, 24.524], [5.112, 0.667, 20.484], [6.84, 9.583, 20.922], [8.072, 3.824, 20.37], [7.241, 5.704, 20.876], [4.238, 5.419, 20.065], [3.114, 0.407, 22.513], [5.515, 9.155, 24.527], [3.384, 10.643, 19.433], [9.619, 3.906, 24.102], [7.55, 9.426, 16.174], [1.7, 5.66, 23.0], [6.968, 1.977, 20.948], [6.74, 1.366, 13.371], [4.396, 2.454, 20.434], [1.704, 2.158, 22.998], [0.583, 7.409, 22.709], [5.333, 4.184, 16.589], [6.954, 2.156, 23.007], [4.503, 9.39, 16.991], [1.612, 2.218, 20.861], [6.262, 5.774, 15.699], [2.989, 10.889, 17.417], [5.839, 3.907, 22.715], [2.29, 3.834, 18.437], [1.703, 9.158, 22.997], [0.588, 0.408, 22.708], [0.266, 5.657, 24.524], [5.512, 5.657, 24.528], [9.537, 4.832, 19.538], [2.964, 3.857, 20.331], [9.617, 7.407, 24.101], [8.365, 0.4, 22.521], [6.574, 4.172, 14.165], [10.163, 7.323, 13.78], [8.384, 9.795, 18.542], [8.272, 0.356, 20.292], [3.112, 3.908, 22.518], [9.622, 0.404, 24.101], [8.325, 5.659, 24.475], [8.328, 2.158, 24.476], [6.538, 9.043, 17.81], [3.072, 5.662, 24.471], [5.583, 6.88, 17.326], [8.952, 2.163, 19.427], [6.952, 9.156, 23.005], [3.107, 7.416, 22.515], [0.586, 3.909, 22.709], [3.075, 2.159, 24.47], [4.364, 7.408, 24.1], [5.516, 2.156, 24.527], [3.1, 7.248, 20.323], [8.388, 9.903, 13.215], [8.325, 9.156, 24.478], [5.95, 6.241, 19.341], [1.041, 0.572, 18.399], [9.402, 1.033, 16.782], [10.067, 9.742, 17.234], [2.05, 1.986, 16.55], [4.375, 6.719, 11.994], [2.753, 7.309, 18.274], [10.379, 8.042, 17.955], [8.151, 3.448, 16.985], [1.022, 2.88, 14.096], [6.209, 0.467, 18.805], [1.037, 9.202, 13.56], [10.485, 3.014, 17.91], [6.513, 2.58, 17.494], [3.314, 7.567, 16.385], [6.562, 4.098, 19.001], [2.744, 2.709, 12.149], [2.814, 5.541, 16.103], [8.058, 6.527, 15.366], [9.813, 4.81, 14.587], [7.273, 10.391, 10.83], [6.034, 8.786, 12.524], [3.216, 5.471, 13.414], [10.066, 9.988, 20.425], [9.341, 7.166, 20.12], [7.165, 3.086, 12.683], [9.797, 6.104, 10.988]]}, "run_times": ["melt and quench of 2 cells with the learned potential PET-MAD, 64 runs (170 atoms): 2,102 to 7,234 s each on 4 vCPUs (AMD EPYC, Intel Xeon).", "r²SCAN relaxation, 128 runs (170 atoms): 391 to 4,549 s each on 16 vCPUs (AMD EPYC, Intel Xeon).", "HSE06 single point, 4 runs (170 atoms): 601 to 2,364 s each on 16 vCPUs (AMD EPYC, Intel Xeon)."]}